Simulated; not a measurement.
{"formula": "RbAgTc2O8", "space_group": "C2/m", "property": "electric field gradients and quadrupole couplings", "method": {"name": "r²SCAN", "program": "dft", "known_error": "In our tests on 74 crystals, 83 quadrupole couplings of various elements lay typically 10% from the measured ones, and within 25% four times in five, though small ones can be far off."}, "notes": ["The gradients are for atoms at rest. Vzz is the tensor's principal value of largest size. A coupling is the size of eQVzz/h, for the isotope's tabulated quadrupole moment Q (Stone, IAEA, INDC(NDS)-0833, 2021). A site's number counts its element's sites in the structure's order.", "The remaining notes are on the crystal's structure and ground state.", "r²SCAN puts Cu's and Ag's filled d levels too high, so such a compound's gap is typically 0.8 to 1.5 eV too narrow, and can close."], "caution": "Some of these results are doubtful; see the notes after them.", "values": {"sites": {"Rb": {"Vzz_1e21_V_per_m2": -4.66, "asymmetry": 0.76, "Vzz_axis": "towards a neighbouring O", "isotope": "87Rb", "quadrupole_coupling_size_MHz": 15.0, "highest_NQR_line_MHz": 8.21}, "Ag": {"Vzz_1e21_V_per_m2": 6.84, "asymmetry": 0.98}, "Tc": {"Vzz_1e21_V_per_m2": -2.82, "asymmetry": 0.58, "isotope": "99Tc", "quadrupole_coupling_size_MHz": 8.81, "highest_NQR_line_MHz": 1.43}, "O1": {"Vzz_1e21_V_per_m2": 3.27, "asymmetry": 0.29, "isotope": "17O", "quadrupole_coupling_size_MHz": 2.03, "highest_NQR_line_MHz": 0.598}, "O2": {"Vzz_1e21_V_per_m2": 2.96, "asymmetry": 0.3, "isotope": "17O", "quadrupole_coupling_size_MHz": 1.83, "highest_NQR_line_MHz": 0.539}, "O3": {"Vzz_1e21_V_per_m2": 3.43, "asymmetry": 0.71, "isotope": "17O", "quadrupole_coupling_size_MHz": 2.13, "highest_NQR_line_MHz": 0.59}}}, "structure": {"cell": {"a": 10.53, "b": 5.789, "c": 7.222, "beta": 113.66}, "sites": [["Rb", "2a", 0, 0, 0], ["Ag", "2d", 0, 0.5, 0.5], ["Tc", "4i", 0.2149, 0, 0.6773], ["O", "4i", 0.1611, 0, 0.4201], ["O", "4i", 0.3924, 0, 0.7854], ["O", "8j", 0.1492, 0.2411, 0.7484]], "relaxed_in": "r²SCAN", "starting_structure": "a calculated one from the Alexandria database"}, "ground_state": {"method": "r²SCAN", "program": "dft", "energy_above_hull_meV_per_atom": 30, "magnetic_order": "none"}, "notes_on_the_results": {"notes": ["Where the asymmetry is near 1, Vzz's sign and axis say little.", "The remaining notes are on the crystal's structure and ground state.", "The crystal's relaxation moved far from the starting structure."]}, "run_times": {"this_property": ["r²SCAN single point with electric field gradients (12 atoms, 200 k-points): 23 s on 4 vCPUs (Intel Xeon)."]}}